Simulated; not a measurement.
{"material": "amorphous Ti₀.₇Si₀.₃O₁.₂₂N₀.₅₂ on GaN", "family": "amorphous insulators on GaN and silicon carbide", "design": {"channel": "GaN", "host": "Ti", "guest": "Si", "share": 0.3, "nitrogen": 0.3}, "what": "one cell of amorphous Ti₀.₇Si₀.₃O₁.₂₂N₀.₅₂", "formula": "Ti28N20O50Si12", "method": "Quenched from the melt with the learned potential PET-MAD, which also gave the vibrations, and relaxed with its cell in r²SCAN (our DFT code). The gap with vibrations is from one snapshot, so its difference from the gap at rest is noisy. A gap is at Γ. It passes over one filled level for every 20 anions, and up to as many empty ones that are spread over fewer than ten atoms. The number of empty levels that are passed over is 2 in r²SCAN, 1 in HSE06, and in dielectric-dependent PBE0 1 at rest and 1 in the snapshot. So those four gaps may not all end on the same level. With 1 empty level passed over in each, and the same filled ones, the gaps would be 2.66, 3.65, 4.16 and 3.65 eV. Our DFT code is version 0.2.0, and VASP is version 6.6.1, in our patched build r10. PET-MAD gives forces in two ways, as the gradient of its energy and by a quicker direct prediction, which needn't agree with it. This cell was quenched with the gradient, and the glasses in the method's own check against measurements with the direct forces. The optical permittivity is from r²SCAN in VASP.", "check_against_measurements": {"summary": "Barriers for holes were compared with 18 photoemission values from three groups, mostly of simple oxides on GaN. A change of insulator within one group's values was 0.63 eV off, against 1.03 eV for predicting no change, but among the metal oxides alone it was hardly better than predicting no change. Barriers for electrons failed the same check (1.6 eV off, no better than no change), and oxynitrides, the interface's own dipole and the other properties are unchecked.", "properties": {"barrier for holes": {"bar": "missed, with an error in a change of 0.63 eV, where 0.5 was allowed and predicting no change gives 1.03", "least_change_taken_as_resolved": "0.65 eV"}}, "failed": {"barrier for electrons": "an error in a change of 1.63 eV, against a bar of 0.50 and 1.60 for predicting no change"}}, "known_limit": "Against 12 measured cases on GaN and SiC, ten of this method's conduction edges were within about 0.8 eV, as often high as low. MgO's was about 3 eV too low, and that of an oxide of Al and Ti 1.5 eV too high. So a change in the barrier for electrons between insulators was no better than predicting none.", "caveats": ["By our own rule, a cell is partly crystallised if its cations' strongest Bragg peak is over half a perfect crystal's. Glassy ones have 0.15 to 0.4 of it, and some lie between.", "The hybrid's gaps of these glasses can miss those of real films by about 2 eV either way. Silica's is 9.9 eV against a measured 8.9 (Afanas'ev and Stesmans, 2000), and MgO's barriers on GaN are 2.3 eV for holes and 0.1 for electrons, against a measured 1.2 and 2.8 (Supardan and colleagues, 2019)."], "quench_ps": 13.8, "partly_crystallised": false, "density_g_cm3": 3.093, "optical_permittivity_zz": 4.533, "gap_ev": {"r2scan": 2.737, "hse06": 3.649, "dielectric_dependent_pbe0": 4.159, "dielectric_dependent_pbe0_with_vibrations": 3.648}, "cations": {"Si": {"anions_around": 4.0, "median_bond_angstrom": 1.655}, "Ti": {"anions_around": 4.786, "median_bond_angstrom": 1.92}}, "largest_force_left_ev_angstrom": 0.049, "structure_from_learned_potential": {"lattice_angstrom": [[11.422, 0.0, 0.0], [0.0, 11.422, 0.0], [0.0, 0.0, 11.422]], "sites_fractional": [["O", 0.7887, 0.7559, 0.1709], ["O", 0.6152, 0.0958, 0.5985], ["O", 0.7894, 0.7921, 0.5651], ["O", 0.9856, 0.1339, 0.3434], ["O", 0.6228, 0.8935, 0.2377], ["Si", 0.7565, 0.4614, 0.0569], ["O", 0.1952, 0.6884, 0.2987], ["N", 0.9979, 0.7421, 0.1259], ["O", 0.443, 0.5039, 0.6412], ["Ti", 0.5083, 0.5181, 0.2216], ["N", 0.858, 0.8596, 0.9871], ["Si", 0.8999, 0.02, 0.355], ["N", 0.4635, 0.5802, 0.0953], ["O", 0.5669, 0.8172, 0.51], ["Ti", 0.0821, 0.9168, 0.7605], ["O", 0.6409, 0.6571, 0.667], ["Si", 0.3459, 0.0809, 0.3857], ["Ti", 0.0805, 0.6261, 0.7543], ["Ti", 0.3675, 0.3275, 0.3151], ["Ti", 0.3107, 0.8972, 0.193], ["Ti", 0.3873, 0.6017, 0.7519], ["O", 0.7265, 0.5821, 0.9865], ["O", 0.4218, 0.9945, 0.8103], ["Ti", 0.8711, 0.6794, 0.9841], ["O", 0.5895, 0.7655, 0.0461], ["N", 0.284, 0.1686, 0.7161], ["O", 0.3897, 0.7599, 0.7111], ["O", 0.8947, 0.4817, 0.0733], ["O", 0.9069, 0.9419, 0.7555], ["O", 0.1381, 0.3139, 0.8589], ["O", 0.7626, 0.046, 0.3924], ["Ti", 0.1116, 0.2236, 0.7283], ["O", 0.6127, 0.5152, 0.4706], ["O", 0.3191, 0.1649, 0.9508], ["N", 0.2271, 0.5842, 0.7735], ["N", 0.5167, 0.6012, 0.8653], ["Ti", 0.9397, 0.15, 0.1445], ["Ti", 0.3279, 0.8534, 0.8163], ["Ti", 0.635, 0.1271, 0.4412], ["O", 0.77, 0.4685, 0.7884], ["Ti", 0.1369, 0.7407, 0.0119], ["O", 0.0091, 0.6471, 0.9099], ["O", 0.9525, 0.9468, 0.4643], ["N", 0.2616, 0.2026, 0.3643], ["O", 0.2666, 0.9849, 0.3139], ["Ti", 0.1922, 0.253, 0.9924], ["O", 0.1742, 0.542, 0.4655], ["Ti", 0.6607, 0.2917, 0.2117], ["Ti", 0.5494, 0.0315, 0.1997], ["O", 0.252, 0.3802, 0.0648], ["N", 0.9277, 0.2463, 0.7379], ["N", 0.0735, 0.0798, 0.814], ["O", 0.8775, 0.4339, 0.5163], ["Ti", 0.7173, 0.1747, 0.9792], ["Si", 0.3794, 0.1369, 0.8251], ["N", 0.8772, 0.1493, 0.9926], ["Ti", 0.1094, 0.2131, 0.4267], ["Ti", 0.0496, 0.4428, 0.4997], ["Si", 0.2538, 0.0623, 0.618], ["O", 0.4188, 0.9921, 0.1218], ["N", 0.3138, 0.4883, 0.2601], ["O", 0.914, 0.5426, 0.3029], ["Ti", 0.7852, 0.8882, 0.842], ["Ti", 0.6758, 0.5948, 0.8106], ["O", 0.1073, 0.3148, 0.5737], ["Ti", 0.5909, 0.0503, 0.7478], ["O", 0.0952, 0.5082, 0.1837], ["N", 0.651, 0.1414, 0.128], ["N", 0.7216, 0.0572, 0.8498], ["Ti", 0.9125, 0.1106, 0.8257], ["Si", 0.4737, 0.4979, 0.5045], ["O", 0.1923, 0.8646, 0.0967], ["O", 0.2307, 0.6173, 0.051], ["Si", 0.4861, 0.6802, 0.9871], ["O", 0.3539, 0.0368, 0.5212], ["O", 0.9998, 0.5037, 0.68], ["O", 0.7089, 0.3388, 0.0016], ["Ti", 0.8637, 0.3901, 0.6871], ["Si", 0.8931, 0.8551, 0.1329], ["Ti", 0.0348, 0.6577, 0.2686], ["Si", 0.2312, 0.5016, 0.134], ["Si", 0.6477, 0.7699, 0.175], ["Ti", 0.5021, 0.7421, 0.3839], ["N", 0.1601, 0.8248, 0.8656], ["N", 0.9062, 0.979, 0.2098], ["N", 0.0507, 0.3549, 0.3616], ["O", 0.3858, 0.7772, 0.9504], ["Si", 0.6569, 0.7874, 0.6154], ["O", 0.7158, 0.3313, 0.6177], ["N", 0.4064, 0.6159, 0.4291], ["Ti", 0.9419, 0.8047, 0.5304], ["N", 0.4279, 0.3729, 0.4449], ["N", 0.4931, 0.0942, 0.3445], ["O", 0.0853, 0.1964, 0.1029], ["O", 0.502, 0.3396, 0.2098], ["Si", 0.2691, 0.5864, 0.3685], ["O", 0.6836, 0.4609, 0.1829], ["O", 0.8587, 0.2837, 0.2], ["O", 0.6, 0.6698, 0.2682], ["O", 0.1293, 0.1012, 0.561], ["Ti", 0.7224, 0.3959, 0.4815], ["O", 0.2287, 0.9365, 0.6843], ["O", 0.5154, 0.1825, 0.8155], ["Ti", 0.962, 0.4181, 0.2289], ["O", 0.4055, 0.8029, 0.2816], ["O", 0.6434, 0.8813, 0.7257], ["O", 0.9806, 0.7256, 0.4018], ["O", 0.7893, 0.7184, 0.8347], ["O", 0.0402, 0.7706, 0.6579], ["N", 0.6802, 0.2733, 0.3745]]}, "structure_after_r2scan": {"lattice_angstrom": [[11.094, 0.126, -0.125], [0.126, 11.738, 0.128], [-0.125, 0.128, 11.371]], "sites_fractional": [["O", 0.7935, 0.7746, 0.1951], ["O", 0.6242, 0.1021, 0.6008], ["O", 0.7892, 0.804, 0.5632], ["O", 0.9938, 0.1258, 0.3518], ["O", 0.6068, 0.8917, 0.2396], ["Si", 0.761, 0.4478, 0.042], ["O", 0.1748, 0.6801, 0.3053], ["N", 0.9937, 0.7398, 0.1177], ["O", 0.4577, 0.51, 0.6467], ["Ti", 0.5212, 0.5153, 0.2216], ["N", 0.8503, 0.8604, 0.9841], ["Si", 0.9128, 0.0129, 0.3453], ["N", 0.4682, 0.576, 0.0951], ["O", 0.5589, 0.8239, 0.4999], ["Ti", 0.083, 0.923, 0.7578], ["O", 0.6373, 0.6673, 0.6599], ["Si", 0.3521, 0.0844, 0.3912], ["Ti", 0.0811, 0.6249, 0.7483], ["Ti", 0.3629, 0.3369, 0.3231], ["Ti", 0.3043, 0.9076, 0.1988], ["Ti", 0.3956, 0.6122, 0.7476], ["O", 0.7487, 0.5788, 0.9866], ["O", 0.4268, 0.997, 0.8272], ["Ti", 0.8763, 0.6893, 0.9736], ["O", 0.5993, 0.7589, 0.0512], ["N", 0.2914, 0.1669, 0.7279], ["O", 0.3936, 0.7687, 0.715], ["O", 0.904, 0.4288, 0.0591], ["O", 0.9075, 0.9446, 0.7489], ["O", 0.1388, 0.3109, 0.8592], ["O", 0.773, 0.0373, 0.3877], ["Ti", 0.111, 0.2224, 0.7305], ["O", 0.6105, 0.5098, 0.4571], ["O", 0.3216, 0.1685, 0.9666], ["N", 0.2345, 0.5908, 0.7745], ["N", 0.5238, 0.6116, 0.8683], ["Ti", 0.9275, 0.1498, 0.1275], ["Ti", 0.3332, 0.8582, 0.822], ["Ti", 0.6458, 0.1197, 0.4421], ["O", 0.7746, 0.4779, 0.7857], ["Ti", 0.1437, 0.7473, 0.014], ["O", 0.0169, 0.6544, 0.9046], ["O", 0.9728, 0.9173, 0.4353], ["N", 0.266, 0.2042, 0.3644], ["O", 0.2728, 0.9855, 0.3287], ["Ti", 0.1916, 0.261, 0.9997], ["O", 0.1806, 0.534, 0.4756], ["Ti", 0.6638, 0.2844, 0.2153], ["Ti", 0.5468, 0.0344, 0.198], ["O", 0.2491, 0.3859, 0.0714], ["N", 0.9268, 0.2474, 0.7343], ["N", 0.0711, 0.0788, 0.814], ["O", 0.876, 0.429, 0.5162], ["Ti", 0.6856, 0.1843, 0.9628], ["Si", 0.3841, 0.1363, 0.8443], ["N", 0.8589, 0.158, 0.9789], ["Ti", 0.1099, 0.214, 0.4277], ["Ti", 0.054, 0.4397, 0.505], ["Si", 0.2622, 0.0685, 0.6259], ["O", 0.4108, 0.9984, 0.1225], ["N", 0.3138, 0.4949, 0.2647], ["O", 0.8922, 0.5321, 0.2765], ["Ti", 0.7841, 0.8914, 0.8333], ["Ti", 0.6799, 0.6035, 0.8048], ["O", 0.1141, 0.3134, 0.5775], ["Ti", 0.5894, 0.0484, 0.7455], ["O", 0.0875, 0.5097, 0.1841], ["N", 0.6402, 0.1487, 0.1186], ["N", 0.7215, 0.0507, 0.8443], ["Ti", 0.9047, 0.1127, 0.8205], ["Si", 0.4723, 0.4998, 0.5073], ["O", 0.1829, 0.8681, 0.105], ["O", 0.2298, 0.6188, 0.0548], ["Si", 0.49, 0.6804, 0.9936], ["O", 0.366, 0.0484, 0.5306], ["O", 0.0038, 0.5025, 0.6771], ["O", 0.6928, 0.342, 0.9786], ["Ti", 0.8638, 0.3931, 0.6871], ["Si", 0.8933, 0.8589, 0.1295], ["Ti", 0.0157, 0.6453, 0.2634], ["Si", 0.228, 0.5048, 0.1371], ["Si", 0.649, 0.7724, 0.1847], ["Ti", 0.4926, 0.7408, 0.3807], ["N", 0.163, 0.8355, 0.8692], ["N", 0.9131, 0.9843, 0.1966], ["N", 0.0497, 0.3561, 0.3639], ["O", 0.3843, 0.7769, 0.9598], ["Si", 0.6524, 0.7954, 0.6085], ["O", 0.7105, 0.3382, 0.6239], ["N", 0.4016, 0.6206, 0.4374], ["Ti", 0.9448, 0.7895, 0.5204], ["N", 0.4192, 0.3777, 0.4576], ["N", 0.5006, 0.0919, 0.3445], ["O", 0.0781, 0.2025, 0.0995], ["O", 0.5023, 0.3443, 0.2246], ["Si", 0.2643, 0.586, 0.373], ["O", 0.6881, 0.4477, 0.1702], ["O", 0.8491, 0.2691, 0.2052], ["O", 0.6011, 0.6698, 0.273], ["O", 0.1323, 0.1077, 0.5679], ["Ti", 0.7193, 0.389, 0.4811], ["O", 0.235, 0.9433, 0.6875], ["O", 0.5266, 0.1777, 0.8417], ["Ti", 0.9567, 0.4072, 0.2222], ["O", 0.3899, 0.7904, 0.2689], ["O", 0.6361, 0.8862, 0.7179], ["O", 0.9649, 0.6826, 0.4151], ["O", 0.7892, 0.7256, 0.8272], ["O", 0.0444, 0.7668, 0.6545], ["N", 0.6845, 0.2637, 0.3805]]}, "run_times": ["r²SCAN and HSE06 on the channel's crystal in our DFT code (4 atoms): 11 s on 16 vCPUs (Intel Xeon).", "melt and quench of the insulator on the channel with PET-MAD, 10 runs (294 atoms): 707 to 3,909 s each on 16 vCPUs (AMD EPYC, Intel Xeon).", "r²SCAN relaxation of the stack in our DFT code, 10 runs (384 atoms): 303 to 1,377 s each on 16 vCPUs (AMD EPYC, Intel Xeon).", "melt, quench and vibrations of the glass with PET-MAD, on its energy's gradient, 6 runs (110 atoms): 3,798 to 5,255 s each on 4 vCPUs (AMD EPYC, Intel Xeon).", "r²SCAN relaxation of the glass in our DFT code, 6 runs (110 atoms): 140 to 404 s each on 16 vCPUs (AMD EPYC, Intel Xeon).", "levels of the glass in our DFT code, once with HSE06 and twice with dielectric-dependent PBE0, 6 runs (110 atoms): 355 to 1,153 s each on 16 vCPUs (AMD EPYC, Intel Xeon)."]}